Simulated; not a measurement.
{"formula": "V5Al", "space_group": "Cmmm", "property": "magnetic ordering temperature, exchange couplings and magnons", "method": {"name": "r²SCAN linear response, with a classical Monte Carlo", "program": "The DFT code and UppASD 6.0.2"}, "notes": ["The spins are turned slightly, with all the electrons free to relax, and the energy is mapped on E = −Σ J e·e over pairs of unit vectors, so a positive J favours parallel spins.", "The Curie–Weiss temperature is much rougher than an ordering temperature, and can have the wrong sign where couplings compete.", "A coupling's neighbours are the number of such pairs that an atom of its first site has, on average.", "An element's sites are numbered as they come in the structure.", "The remaining notes are on the crystal's structure and ground state.", "r²SCAN's large moments on V made several metals' volumes over 5% too large in our tests."], "caution": "Some of these results are doubtful; see the notes after them.", "values": {"neel_temperature_K": 801, "mean_field_temperature_K": 1050, "curie_weiss_temperature_K": -562, "model_keeps_the_order": true, "magnon_bandwidth_meV": 757, "fastest_magnon_speed_km_per_s": 140, "mean_spins_with_what_they_induce_μB": {"V1": 0.99, "V2": 1.33}, "chief_couplings": [{"pair": "V2–V2", "distance_Å": 2.85, "neighbours": 2, "spins": "opposed", "J_meV": -37.5}, {"pair": "V2–V2", "distance_Å": 3.06, "neighbours": 2, "spins": "opposed", "J_meV": -7.5}, {"pair": "V2–V2", "distance_Å": 4.18, "neighbours": 4, "spins": "parallel", "J_meV": 6.9}, {"pair": "V1–V1", "distance_Å": 3.06, "neighbours": 2, "spins": "opposed", "J_meV": -17.9}, {"pair": "V1–V1", "distance_Å": 4.32, "neighbours": 2, "spins": "parallel", "J_meV": 16.6}, {"pair": "V1–V2", "distance_Å": 3.11, "neighbours": 4, "spins": "opposed", "J_meV": -20.8}, {"pair": "V1–V2", "distance_Å": 4.1, "neighbours": 2, "spins": "parallel", "J_meV": 28.4}, {"pair": "V1–V2", "distance_Å": 4.36, "neighbours": 8, "spins": "parallel", "J_meV": 8.8}, {"pair": "V1–V2", "distance_Å": 5.11, "neighbours": 4, "spins": "opposed", "J_meV": -9.9}]}, "structure": {"cell": {"a": 4.317, "b": 12.662, "c": 3.062}, "sites": [["V", "2a", 0, 0, 0], ["V", "4i", 0, 0.3234, 0], ["V", "4j", 0, 0.1627, 0.5], ["Al", "2c", 0.5, 0, 0.5]], "relaxed_in": "r²SCAN", "starting_structure": "a calculated one from the Open Quantum Materials Database"}, "ground_state": {"method": "r²SCAN", "program": "dft", "energy_above_hull_meV_per_atom": null, "magnetic_order": "antiferromagnetic"}, "notes_on_the_results": {"notes": ["The state that began with all its spins parallel has lost its moments, and lies 52 meV per spin above this order in r²SCAN, which is far less than parallel spins do in the model. So its spins don't follow the model, and none of these values can be relied on.", "In this calculation it is a metal. The spins of V2 are given the atoms' own moments, by Hirshfeld's partitioning, since the DFT code's figure for the moment that turns with each is much smaller, or of the other sign. The magnons depend on that choice, and are rough.", "All of one atom's couplings add up to: V1 +295, V2 +258 meV. In such a sum each counts as positive where it favours this order. The model fades them out between 12 and 24 Å, and each sum is of the faded ones, though the chief couplings are given whole. In the model, parallel spins lie 209 meV per spin above this order, with the structure held.", "This order isn't quite stable in the model, but cooling it in UppASD finds nothing that is lower by a thousandth of its energy.", "In one direction its order has next to no stiffness, since its layers or chains are hardly coupled or since couplings cancel, and a lone layer or chain of such spins never quite orders. So the Monte Carlo's figure is only an estimate: the temperature at which the order spreads across the finite sample that was simulated, or across one of its layers. Whether and where the real crystal orders would depend on its anisotropy and on quantum fluctuations, which are left out. Couplings that oppose this order cancel 36% of those that favour it. The Monte Carlo's figure is sensitive to errors in that share.", "The magnons are from linear spin-wave theory without anisotropy. The long waves' speed in the slowest direction couldn't be settled. The higher magnons would be broadened by the electrons' spin flips.", "The response is on a k-mesh of 576 points, with a smearing of 0.1 eV.", "A metal's distant couplings converge slowly. In our test on 142 metals of up to 16 atoms, by the force theorem, a k-mesh 1.5 times as fine, with the couplings faded out by 36 Å, changed the mean-field temperature by a median 1%. It changed those stiffnesses and magnon speeds that we would give as values by a median 3%, and one in ten by over 14%, and it reversed the order's stability against small turns in 9 of the metals.", "The remaining notes are on the crystal's structure and ground state.", "The energy above the hull isn't given, since it didn't pass our checks.", "Only some starts reach its moments, and DFT often gives such a metal moments that the real one lacks, so this one's may not be real."]}, "run_times": {"this_property": ["r²SCAN single point (12 atoms, 120 k-points, spin-polarised, light settings): 10 s on 4 vCPUs (AMD EPYC).", "r²SCAN single point with exchange couplings (12 atoms, 576 k-points, spin-polarised): 33 min on 16 vCPUs (Intel Xeon).", "UppASD, classical Heisenberg Monte Carlo temperature scan with the model's ground state and spin waves (6 spins and 6,226 couplings per cell, supercells of some thousands of spins): 15 min on 4 vCPUs (AMD EPYC).", "Together these used 9.7 vCPU-hours."]}}